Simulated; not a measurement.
{"formula": "Ca2UO5", "space_group": "P2_1/c", "property": "refractive index and optical absorption", "method": {"name": "r²SCAN with spin–orbit coupling, by independent particles, with the shift that would give HSE06's gap without the coupling, and without excitons, local fields or phonons", "program": "dft", "known_error": "In our tests it missed 15 measured gaps of compounds of Tl, Pb or Bi by 0.4 eV on average, mostly too low, and eight refractive indices were 4% too high."}, "notes": ["Each transition is smeared by 0.1 eV, which limits how well an onset is placed.", "The remaining notes are on the crystal's structure and ground state.", "Where empty 5f levels set the gap, that in r²SCAN can be far narrower than a hybrid functional's, and we haven't tested it against measurement.", "With spin–orbit coupling a gap in r²SCAN is usually too narrow, so it needn't be nearer the real one than the gap without."], "caution": "Some of these results are doubtful; see the notes after them.", "values": {"refractive_index_at_long_wavelengths": 1.93, "electronic_permittivity": 3.73, "refractive_index_at_589_nm": 1.97, "refractive_index_at_589_nm_by_polarisation": {"at 9° from a": 1.91, "along b": 2.0, "nearly perpendicular to the ab plane": 2.01}, "birefringence_at_long_wavelengths": 0.102, "birefringence_at_589_nm": 0.104, "abbe_number": 32, "onset_of_direct_absorption_at_1_per_μm_eV": 3.89, "onset_above_band_gap_eV": 0.11, "onset_of_direct_absorption_at_10_per_μm_eV": 5.06, "direct_absorption_at_589_nm_per_μm": 0, "efficiency_of_an_ideal_solar_cell_0.5_μm_thick_by_direct_absorption_percent": 0.1}, "structure": {"cell": {"a": 7.895, "b": 5.453, "c": 11.4, "beta": 108.18}, "sites": [["Ca", "4e", 0.1531, 0.007, 0.3617], ["Ca", "4e", 0.3465, 0.5594, 0.182], ["U", "2a", 0, 0, 0], ["U", "2b", 0.5, 0, 0], ["O", "4e", 0.0531, 0.6715, 0.6733], ["O", "4e", 0.1174, 0.1929, 0.5706], ["O", "4e", 0.2497, 0.6836, 0.5032], ["O", "4e", 0.3788, 0.219, 0.8561], ["O", "4e", 0.4826, 0.7445, 0.8679]], "relaxed_in": "r²SCAN", "starting_structure": "a calculated one from the Materials Project"}, "ground_state": {"method": "r²SCAN", "program": "dft", "energy_above_hull_meV_per_atom": 26, "magnetic_order": "none"}, "notes_on_the_results": {"notes": ["Every transition is moved up by 1.68 eV, which without the coupling would make the least direct gap 4.10 eV, as in HSE06. The coupling narrows r²SCAN's least direct gap by 0.29 eV, to 2.12 eV, which the shift makes 3.80 eV. It narrows r²SCAN's band gap by 0.26 eV, and the same change turns the 4.05 eV in HSE06 into 3.79 eV.", "Some polarisation reaches 1 per μm at 3.87 eV, and at 3.96 eV all of them do, a spread of 0.09 eV.", "Up to 11 eV, the mean ε₂, smoothed, has peaks of 2.4 at 6.0 eV and 4.3 at 8.5 eV.", "Without the coupling, by the same functional and shift, absorption would reach 1 per μm at 4.56 eV, which is 0.51 eV above its band gap of 4.05 eV; the index at 589 nm would be 1.98; the Abbe number would be 32.4; a film's efficiency would be 0.0%.", "With an empty 5f shell, the real absorption can begin far under HSE06's gap. UO₃'s begins about 1 eV under it (Wei et al., Chem. Sci. 16, 6744, 2025), and uranyl salts absorb from 2.5 eV (Skrodzki et al., Sci. Rep. 8, 11629, 2018), though our HSE06 gives UO₂F₂ a gap of 5.0 eV. r²SCAN misplaces the f levels of uranium, so the transitions from or to them are unreliable."]}, "run_times": {"this_property": ["r²SCAN single point (32 atoms, 24 k-points): 26 s on 4 vCPUs (AMD EPYC).", "HSE06 single point with band energies (32 atoms, 30 k-points, bands at 2 k-points): 3.2 min on 32 vCPUs (AMD EPYC).", "r²SCAN+SOC single point with band energies (32 atoms, 24 k-points, with a search for the band edges): 37 min on 16 vCPUs (Intel Xeon).", "r²SCAN+SOC single point with independent-particle optics (32 atoms, 18 k-points, 144-point k-mesh for the optics, 374 empty bands): 34 min on 16 vCPUs (AMD EPYC).", "r²SCAN single point with independent-particle optics, 2 runs (32 atoms, 187 empty bands): 1.7 min (18 k-points, 144-point k-mesh for the optics) and 3.6 min (36 k-points) on 16 vCPUs (AMD EPYC).", "Together these used 22 vCPU-hours."]}}